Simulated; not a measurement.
{"material": "amorphous SiO₂/largely crystalline HfO₂ with an oxide layer of 75% Ge and 25% Pa", "family": "dipole layers between amorphous silica and largely crystalline hafnia", "design": {"dopant": "Pa", "codopant": "Ge", "share": 75}, "added_cations_1e14_per_cm2": {"Ge": 5.44, "Pa": 1.81}, "method": "Learned potentials made this structure. NEP89 quenched the two films, and PET-MAD relaxed them, and then, with every mass set to 25 u, melted the middle of the stack at 5000 K, held it at 3200 K for 4.5 ps, cooled it to 1400 K in 9 ps and then to 100 K, and relaxed it. r²SCAN at 500 eV (PAW, Γ point, dipole correction) then relaxed it for up to 12 steps, towards 0.12 eV/Å. Atoms tagged 0 stayed where the potentials put them, and those tagged 2 moved as one body. The undoped stacks' and crystalline oxides' values were calculated beforehand in the DFT code, with the same PAW files. A threshold shift is the vacuum step of a blank, which is the same stack with a layer of HfO₂, less this stack's.", "check_against_measurements": "This method missed its check: for six elements, differences between mean shifts were 0.32 V off, where 0.25 was allowed and predicting no change gives 0.44. That supports a large change's direction, and not its size. The other quantities are unchecked. No measured shift was compared for Ge. No measured shift was compared for Pa.", "limits": "There is no silicon channel, gate metal or fixed charge, and the layer was put at the interface by hand. The potentials have no explicit long-range electrostatics. PET-MAD's energies favour large dipoles more than r²SCAN's do, so it probably exaggerates differences between layers. The slab's free faces can set its gap. The melt's height is fixed by an assumed volume for each oxide, which the added thickness mostly repeats.", "note": "This is one small glass. Its step scatters from glass to glass by 0.6 to 1.2 V, depending on the layer, so only the mean of many is a prediction. A state's shares are as the DFT code divides it among the atoms, and another division would give other shares.", "zero_of_the_shifts": "The blank only adds HfO₂ to HfO₂, which should shift nothing, yet its vacuum step lies 0.26 ± 0.05 V from that of the stack with no layer, for an unknown cause. So the zero of these shifts is unsure by about that much, and those from the blank were mostly more negative than the measured ones. This layer's mean shift is negative from the blank and positive from the stack with no layer, so the calculation doesn't show which way it moves a threshold.", "threshold_shift_of_all_cells_V": {"mean": -0.126, "standard_error": 0.066, "cells": 125, "mean_from_the_stack_with_no_layer": 0.135}, "r2SCAN": {"vacuum_step_hafnia_less_silica_eV": -1.593, "slab_gap_eV": 2.957, "highest_filled_state_shares": {"Si": 0.0, "O": 0.95, "Hf": 0.05, "Pa": 0.0, "Ge": 0.0}, "lowest_empty_state_shares": {"Si": 0.0, "O": 0.09, "Hf": 0.01, "Pa": 0.89, "Ge": 0.0}, "threshold_shift_V": 0.433, "largest_force_left_eV_per_angstrom": 0.072, "dopants": {"Ge": {"effective_coordination_number": 4.27, "oxygen_bond_angstrom": 1.778, "share_of_its_oxygens_on_Si": 0.33, "share_of_its_oxygens_on_Hf": 0.43}, "Pa": {"effective_coordination_number": 4.91, "oxygen_bond_angstrom": 2.151, "share_of_its_oxygens_on_Si": 0.2, "share_of_its_oxygens_on_Hf": 0.7}}, "Si_O_Si_bridges": 43, "oxygens_on_one_Si": 10, "O_O_bonds": 0}, "structure_from_the_learned_potentials": {"cell_angstrom": [10.5, 10.5, 30.0], "elements": "Si Si O O Si O Si O Si Si O O O O O O Si O O Si O O Si O O O O O Si O O O O Si O O Si Si O O Si O Si Si O O Si Si O O O O O O Si O O O O O O O Si O O Si O Si Si O O Si O O O O O O Hf O Hf O O O Hf O O O O O O O Hf O O Hf O O O Hf O Hf Hf Hf Hf O Hf O Hf Hf O Hf O O O O O Hf O O Hf Hf O O Hf Hf O O O O O O O O O Hf Hf O O O Hf O Hf Hf O O O Pa O O O O O Ge O O O Pa O Ge O Ge O O Ge O O Ge Ge", "tags": "0101000011100001110111100100111111100110000111000101011000111001111011102221111221112111112212221111212212212112212121122121211112111222112111121111111111111111111111111", "positions_angstrom": [[4.026, 0.804, 6.379], [7.076, 3.638, 12.259], [7.85, 9.579, 5.533], [8.346, 6.626, 9.856], [6.425, 9.243, 6.29], [7.815, 1.216, 8.746], [9.622, 6.257, 6.208], [5.628, 2.714, 9.026], [4.931, 7.718, 11.098], [2.546, 2.756, 10.742], [1.702, 5.668, 11.721], [0.784, 2.546, 5.688], [5.471, 4.987, 5.739], [0.204, 5.222, 5.507], [9.85, 6.064, 7.826], [6.134, 7.627, 10.04], [6.841, 1.956, 9.859], [10.418, 8.37, 10.386], [6.724, 6.075, 7.8], [6.814, 6.323, 9.385], [10.387, 4.6, 10.07], [3.521, 3.993, 10.315], [0.48, 4.604, 11.606], [9.876, 7.841, 5.861], [8.093, 5.905, 5.698], [4.76, 9.315, 11.353], [2.8, 4.302, 5.627], [1.184, 4.244, 7.7], [7.772, 9.02, 14.28], [6.368, 0.773, 10.868], [1.54, 6.41, 9.226], [2.064, 2.039, 9.398], [5.486, 3.286, 12.372], [4.794, 4.091, 9.305], [5.93, 5.071, 9.94], [3.598, 0.368, 7.912], [8.024, 10.09, 8.656], [2.263, 6.711, 10.644], [5.08, 7.115, 12.588], [4.524, 2.376, 6.223], [1.084, 0.961, 5.991], [5.212, 10.276, 5.906], [9.383, 9.387, 6.102], [8.877, 7.946, 10.674], [9.919, 4.953, 12.752], [3.448, 2.53, 13.908], [1.238, 4.073, 6.088], [2.177, 0.593, 8.701], [4.113, 4.438, 7.88], [7.347, 9.663, 15.774], [6.049, 7.687, 5.892], [3.82, 6.84, 10.301], [2.629, 0.649, 5.51], [8.172, 9.335, 10.105], [5.853, 10.289, 12.055], [6.734, 9.429, 7.892], [9.28, 9.691, 7.708], [1.032, 0.646, 7.579], [7.604, 3.042, 10.826], [1.297, 3.183, 11.7], [0.787, 10.255, 12.224], [10.432, 10.447, 5.409], [4.257, 4.004, 6.322], [6.874, 9.451, 12.988], [7.659, 7.38, 14.492], [1.128, 9.241, 11.005], [9.09, 5.56, 15.193], [0.467, 5.274, 8.72], [4.432, 2.109, 12.748], [8.872, 7.502, 12.242], [1.882, 9.969, 9.792], [6.55, 6.152, 6.205], [5.437, 9.704, 23.779], [7.903, 8.285, 22.436], [2.888, 9.827, 23.892], [1.643, 10.102, 20.235], [9.652, 2.704, 19.707], [0.068, 1.019, 21.787], [2.994, 2.787, 18.346], [10.41, 9.855, 23.935], [9.739, 1.281, 23.582], [1.255, 7.246, 17.849], [0.204, 8.217, 21.906], [7.163, 4.502, 18.053], [9.506, 4.618, 23.449], [5.205, 6.056, 18.5], [3.119, 1.781, 16.364], [1.139, 1.534, 17.904], [5.265, 9.243, 17.818], [10.116, 9.208, 19.066], [2.999, 6.485, 23.82], [7.927, 4.433, 22.265], [5.543, 1.36, 19.773], [0.502, 2.944, 23.728], [8.372, 6.31, 23.91], [6.659, 9.889, 22.209], [6.474, 4.659, 15.374], [3.723, 4.229, 16.9], [5.372, 4.865, 21.782], [2.868, 3.872, 15.137], [5.467, 1.228, 21.973], [5.551, 8.005, 19.5], [4.142, 8.167, 23.33], [1.832, 2.94, 22.203], [8.656, 9.227, 17.587], [2.655, 8.194, 21.916], [1.544, 9.89, 22.286], [6.832, 6.507, 20.372], [4.194, 0.981, 23.583], [0.106, 0.838, 19.543], [7.396, 7.693, 17.934], [9.564, 7.96, 23.487], [0.312, 6.37, 23.791], [0.925, 6.373, 20.274], [2.732, 4.732, 21.975], [2.054, 9.571, 16.955], [5.72, 1.671, 24.591], [6.04, 4.634, 19.812], [5.993, 1.878, 15.442], [8.59, 2.89, 24.291], [6.868, 6.259, 22.392], [0.437, 4.414, 19.626], [7.978, 0.8, 22.861], [9.86, 4.415, 17.835], [4.262, 4.868, 23.484], [6.619, 6.08, 16.794], [8.987, 0.724, 18.194], [3.935, 0.999, 18.716], [6.512, 1.397, 17.969], [3.418, 2.945, 23.653], [5.274, 8.222, 21.597], [0.18, 4.516, 21.76], [7.012, 2.823, 20.058], [5.49, 6.697, 23.766], [2.672, 1.076, 22.061], [1.625, 6.394, 22.222], [8.192, 2.675, 18.322], [6.419, 9.971, 20.162], [5.95, 4.223, 24.27], [4.52, 3.317, 19.563], [3.241, 6.207, 17.671], [4.851, 6.76, 16.17], [1.395, 8.198, 19.572], [6.779, 2.738, 23.351], [7.302, 5.214, 12.549], [0.935, 3.787, 15.524], [7.802, 2.828, 13.492], [3.818, 7.382, 14.274], [4.335, 9.265, 15.011], [5.166, 0.743, 13.159], [9.203, 9.688, 13.931], [2.123, 4.741, 18.606], [3.459, 7.689, 19.211], [9.878, 4.274, 16.063], [1.648, 2.763, 20.098], [3.445, 5.383, 14.016], [9.953, 8.541, 16.331], [5.259, 0.201, 16.46], [1.369, 8.549, 14.452], [0.394, 9.914, 13.893], [2.123, 8.092, 11.55], [1.717, 0.712, 16.434], [2.308, 6.753, 15.864], [3.508, 1.707, 11.485], [8.584, 6.109, 13.385], [0.763, 0.763, 14.974], [8.619, 2.919, 16.152], [7.163, 3.11, 15.089], [1.171, 8.138, 16.261]]}, "structure_after_r2SCAN": {"cell_angstrom": [10.5, 10.5, 30.0], "elements": "Si Si O O Si O Si O Si Si O O O O O O Si O O Si O O Si O O O O O Si O O O O Si O O Si Si O O Si O Si Si O O Si Si O O O O O O Si O O O O O O O Si O O Si O Si Si O O Si O O O O O O Hf O Hf O O O Hf O O O O O O O Hf O O Hf O O O Hf O Hf Hf Hf Hf O Hf O Hf Hf O Hf O O O O O Hf O O Hf Hf O O Hf Hf O O O O O O O O O Hf Hf O O O Hf O Hf Hf O O O Pa O O O O O Ge O O O Pa O Ge O Ge O O Ge O O Ge Ge", "tags": "0101000011100001110111100100111111100110000111000101011000111001111011102221111221112111112212221111212212212112212121122121211112111222112111121111111111111111111111111", "positions_angstrom": [[4.026, 0.804, 6.379], [7.055, 3.634, 12.193], [7.85, 9.579, 5.533], [8.329, 6.604, 9.86], [6.425, 9.243, 6.29], [7.815, 1.216, 8.746], [9.622, 6.257, 6.208], [5.628, 2.714, 9.026], [4.887, 7.735, 11.029], [2.529, 2.75, 10.716], [1.667, 5.676, 11.693], [0.784, 2.546, 5.688], [5.471, 4.987, 5.739], [0.204, 5.222, 5.507], [9.85, 6.064, 7.826], [6.126, 7.624, 10.027], [6.839, 1.954, 9.835], [10.422, 8.316, 10.313], [6.724, 6.075, 7.8], [6.803, 6.311, 9.381], [10.382, 4.589, 10.058], [3.501, 3.99, 10.304], [0.461, 4.591, 11.591], [9.876, 7.841, 5.861], [8.093, 5.905, 5.698], [4.69, 9.335, 11.238], [2.8, 4.302, 5.627], [1.184, 4.244, 7.7], [7.645, 8.979, 14.194], [6.352, 0.769, 10.829], [1.534, 6.408, 9.203], [2.017, 2.039, 9.385], [5.467, 3.261, 12.298], [4.782, 4.082, 9.301], [5.905, 5.072, 9.94], [3.598, 0.368, 7.912], [8.024, 10.09, 8.656], [2.243, 6.709, 10.617], [4.963, 7.158, 12.54], [4.524, 2.376, 6.223], [1.084, 0.961, 5.991], [5.212, 10.276, 5.906], [9.383, 9.387, 6.102], [8.881, 7.928, 10.648], [9.892, 4.935, 12.728], [3.412, 2.507, 13.798], [1.238, 4.073, 6.088], [2.177, 0.593, 8.701], [4.113, 4.438, 7.88], [7.153, 9.612, 15.662], [6.049, 7.687, 5.892], [3.788, 6.852, 10.235], [2.629, 0.649, 5.51], [8.182, 9.328, 10.103], [5.794, 10.269, 11.971], [6.734, 9.429, 7.892], [9.28, 9.691, 7.708], [1.032, 0.646, 7.579], [7.613, 3.042, 10.779], [1.301, 3.185, 11.698], [0.668, 10.233, 12.128], [10.432, 10.447, 5.409], [4.257, 4.004, 6.322], [6.778, 9.367, 12.87], [7.572, 7.345, 14.4], [1.101, 9.216, 10.947], [8.981, 5.528, 15.124], [0.467, 5.274, 8.72], [4.419, 2.081, 12.667], [8.911, 7.494, 12.22], [1.895, 9.945, 9.768], [6.55, 6.152, 6.205], [5.298, 9.586, 23.621], [7.764, 8.167, 22.278], [2.748, 9.71, 23.734], [1.495, 10.0, 20.079], [9.51, 2.609, 19.577], [-0.068, 0.923, 21.634], [2.865, 2.704, 18.181], [10.271, 9.738, 23.777], [9.6, 1.164, 23.424], [1.048, 7.152, 17.708], [0.06, 8.089, 21.741], [7.01, 4.404, 17.901], [9.367, 4.501, 23.291], [5.041, 5.955, 18.35], [2.97, 1.678, 16.196], [0.999, 1.487, 17.765], [5.168, 9.165, 17.699], [9.923, 9.12, 18.957], [2.859, 6.368, 23.662], [7.788, 4.315, 22.107], [5.413, 1.257, 19.618], [0.363, 2.826, 23.57], [8.232, 6.193, 23.752], [6.519, 9.772, 22.051], [6.361, 4.597, 15.236], [3.586, 4.148, 16.744], [5.234, 4.738, 21.626], [2.73, 3.822, 14.986], [5.327, 1.111, 21.815], [5.408, 7.907, 19.331], [4.003, 8.05, 23.172], [1.693, 2.822, 22.045], [8.464, 9.163, 17.485], [2.516, 8.077, 21.758], [1.404, 9.773, 22.128], [6.69, 6.386, 20.219], [4.055, 0.864, 23.425], [-0.033, 0.758, 19.402], [7.23, 7.59, 17.818], [9.425, 7.842, 23.329], [0.172, 6.253, 23.633], [0.821, 6.258, 20.116], [2.593, 4.615, 21.817], [1.825, 9.506, 16.836], [5.58, 1.554, 24.433], [5.886, 4.526, 19.649], [5.892, 1.827, 15.382], [8.45, 2.773, 24.133], [6.729, 6.142, 22.234], [0.313, 4.324, 19.477], [7.838, 0.683, 22.703], [9.734, 4.356, 17.721], [4.122, 4.751, 23.326], [6.457, 5.998, 16.658], [8.885, 0.655, 18.024], [3.847, 0.901, 18.477], [6.413, 1.245, 17.858], [3.279, 2.828, 23.495], [5.127, 8.122, 21.436], [0.045, 4.413, 21.611], [6.866, 2.721, 19.92], [5.351, 6.58, 23.608], [2.533, 0.959, 21.903], [1.486, 6.277, 22.064], [8.056, 2.574, 18.196], [6.301, 9.862, 20.011], [5.811, 4.106, 24.112], [4.376, 3.193, 19.418], [3.082, 6.139, 17.523], [4.688, 6.698, 16.016], [1.211, 8.1, 19.424], [6.64, 2.62, 23.193], [7.272, 5.208, 12.482], [0.8, 3.722, 15.406], [7.759, 2.792, 13.413], [3.64, 7.349, 14.162], [4.172, 9.227, 14.926], [5.133, 0.712, 13.1], [9.033, 9.745, 13.871], [1.993, 4.648, 18.449], [3.295, 7.606, 19.033], [9.751, 4.213, 15.957], [1.519, 2.66, 19.936], [3.342, 5.345, 13.923], [9.738, 8.465, 16.227], [5.079, 0.135, 16.344], [1.158, 8.493, 14.342], [0.227, 9.884, 13.777], [2.104, 8.088, 11.538], [1.543, 0.652, 16.298], [2.152, 6.727, 15.738], [3.503, 1.672, 11.403], [8.55, 6.092, 13.331], [0.628, 0.743, 14.827], [8.503, 2.855, 16.046], [7.052, 3.042, 14.983], [0.956, 8.066, 16.138]]}, "run_times": ["melt and quench of 2 cells with the learned potential PET-MAD, 64 runs (169 atoms): 3,075 to 6,263 s each on 4 vCPUs (AMD EPYC, Intel Xeon).", "r²SCAN relaxation, 128 runs (169 atoms): 196 to 2,552 s each on 16 vCPUs (AMD EPYC, Intel Xeon).", "HSE06 single point, 4 runs (169 atoms): 433 to 587 s each on 16 vCPUs (AMD EPYC)."]}